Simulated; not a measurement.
{"formula": "In7Ga3Sn2", "space_group": "P2/m", "property": "Bader charges", "method": {"name": "r²SCAN, with Bader's analysis of the density", "program": "our DFT code", "known_error": "In our tests on over 100 crystals, our DFT code's and VASP's mean charges of an element differed by 0.01 e in the median, and by about 0.3 e at most, in perchlorates, where our DFT code's match a calculation with all the electrons."}, "notes": ["Sites are numbered by element in the order of the structure's list, and are given only where an element's atoms differ by 0.05 e or more.", "A Bader charge is not an oxidation state: in a salt it's usually smaller, and in an alloy it also counts how the atoms share the space.", "Our own script averages the atoms' charges, and gives any maximum of the density on a bond between two like atoms of a non-metal or metalloid to those atoms.", "Electrons between the atoms, as in an electride, count as an atom's unless the density has a maximum there.", "The values leave out spin–orbit coupling.", "The remaining notes are on the crystal's structure and ground state.", "r²SCAN puts grey tin, the reference for Sn, about 0.1 eV per atom too far below white tin, the metal (against the real difference in Mehl et al., arXiv:2010.07168). So a metal's formation energy can be about 0.1 eV too high for each Sn atom, as our fit to measured intermetallics also finds, with a wide scatter. That changes its energy above the hull only where elemental Sn is a competing phase."], "caution": "The crystal's structure or ground state is in some doubt; see the notes after the results.", "structure": {"cell": {"a": 8.643, "b": 4.259, "c": 9.795, "beta": 117.15}, "sites": [["In", "1a", 0, 0, 0], ["In", "2m", 0.3198, 0, 0.7895], ["In", "2n", 0.067, 0.5, 0.79], ["In", "2n", 0.2566, 0.5, 0.5129], ["Ga", "1e", 0.5, 0.5, 0], ["Ga", "2m", 0.4649, 0, 0.3621], ["Sn", "2n", 0.3063, 0.5, 0.1676]], "relaxed_in": "r²SCAN", "starting_structure": "a calculated one from the Alexandria database"}, "values": {"mean_charges_e": {"In": 0.11, "Ga": -0.22, "Sn": -0.06}, "charges_of_unlike_sites_e": {"In1": 0.09, "In2": 0.07, "In3": 0.06, "In4": 0.21}, "mean_basin_volumes_Å3": {"In": 28.6, "Ga": 21.5, "Sn": 27.9}}, "ground_state": {"method": "r²SCAN", "program": "our DFT code", "energy_above_hull_meV_per_atom": 91, "magnetic_order": "none"}, "notes_on_the_results": {"notes": ["The remaining notes are on the crystal's structure and ground state.", "The crystal's relaxation moved far from the starting structure."]}, "run_times": {"this_property": ["Our DFT code, r²SCAN single point with Bader charges (12 atoms, 270 k-points): 11 s on 16 vCPUs (AMD EPYC)."]}}